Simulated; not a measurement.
{"formula": "Zr4GaSi", "space_group": "I422", "property": "surface energy and work function", "of": {"face": "(1 0 1)", "terminations": ["Zr, with Ga at 0.39 Å beneath it as cut", "Zr, with Si at 0.39 Å beneath it as cut"]}, "method": {"name": "r²SCAN on a slab", "program": "dft", "known_error": "In our r²SCAN tests, work functions were 0.2 eV too low on average and up to 0.7 (37 faces of 16 crystals), and five elements' mean surface energies within 21% of measurement; compounds' are untested."}, "notes": ["The surface stress is rough: in our test on one face of a metal, it went from 0.8 to 1.9 N/m with the mesh and the thickness.", "The cut breaks 31.5 Zr–Zr (2.93 to 3.56 Å), 7.0 Zr–Ga (2.85 Å), 7.0 Zr–Si (2.85 Å) and 3.5 Ga–Si (2.69 Å) bonds per nm², for the two new faces together.", "The slab's two sides differ, so its energy and stress are their means, and any pair of numbers is in the order of the terminations.", "The slab is bare and stoichiometric. A learned potential (PET-OMat) chose its cut and starting positions, from which r²SCAN relaxed it, with its middle held. A reconstruction may have been missed, and no other thickness was tried."], "values": {"mean_surface_energy_J_per_m2": 1.94, "work_function_eV": [3.5, 3.37], "mean_tensile_surface_stress_averaged_over_directions_N_per_m": 1.9, "outer_atoms_move_out_from_slab_middle_A": [{"Zr": -0.17}, {"Zr": -0.16}]}, "structure": {"cell": {"a": 6.666, "c": 5.371}, "sites": [["Zr", "8j", 0.1556, 0.6556, 0.25], ["Ga", "2a", 0, 0, 0], ["Si", "2b", 0, 0, 0.5]], "relaxed_in": "r²SCAN", "starting_structure": "a calculated one, made by putting other elements into a structure from the Materials Project or the Crystallography Open Database and relaxing it with the learned potential PET-OMat", "slab": {"atoms": 24, "thickness_A": 16.7, "surface_cell": {"a": 5.42, "b": 5.42, "gamma": 75.8}}}, "ground_state": {"method": "r²SCAN", "program": "dft", "energy_above_hull_meV_per_atom": 2, "magnetic_order": "none"}, "run_times": {"this_property": ["The learned potential PET-OMat, first guess at the structure, which DFT may not use (6 atoms): 8 s on 4 vCPUs (Intel Xeon).", "The learned potential PET-OMat, screening and relaxations of candidate slabs, 3 runs (at most 112 atoms): from 27 s (1 face) to 2.5 min (13 faces) on 16 vCPUs (AMD EPYC), summing to 3.5 min.", "r²SCAN relaxation in a fixed cell, 4 runs (cell with vacuum): from 53 s (30 atoms, 42 k-points, 5 steps) to 3.6 min (60 atoms, 21 k-points, 5 steps) on 16 vCPUs (Intel Xeon), summing to 6.3 min.", "r²SCAN single point, 5 runs: from 30 s (12 atoms, 1,100 k-points) to 4.0 min (60 atoms, 55 k-points, cell with vacuum) on 16 vCPUs, summing to 7.8 min.", "r²SCAN single point, 3 runs (6 atoms): from 64 s (1,600 k-points) to 2.3 min (1,980 k-points) on 4 vCPUs (Intel Xeon), summing to 5.2 min.", "Together these used 5.0 vCPU-hours.", "These runs were for 4 cuts of its faces together."]}}